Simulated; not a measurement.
{"formula": "ZrRuAu2", "space_group": "P4/mmm", "property": "relaxed structure and formation energy", "method": {"name": "r²SCAN", "program": "our DFT code", "known_error": "On alloys and other crystals with few anions or none in our tests, it missed measured formation enthalpies by 0.05 eV per atom and volumes by 1.5% on average. Its competing phases and elements may have used any of our builds. Put on one zero, their energies agreed within 0.13 meV per atom in nine of ten, but about one magnetic run in fifty ended in another state."}, "notes": ["A learned potential took the relaxation's first steps, and DFT finished it. No distortion of lower symmetry was looked for, except any that an order of spins or orbitals brings, so the crystal may be unstable against one.", "The values with spin–orbit coupling rest on a further run, with no atom moved. All the others leave it out. In our tests on six compounds, our DFT code and VASP differed by 0.01 eV per atom on average in the coupling's effect on the formation energy.", "The hull is built from a list of measured and predicted phases of these elements, in the same method. Most of those were relaxed by a learned potential and then loosely by DFT, which in a few left the potential's cell as it was.", "In our tests the cohesive energies of 22 transition metals missed by 0.4 eV per atom on average, and a compound carries its elements' errors in proportion.", "The states at the Fermi level are averaged over about 0.1 eV.", "The formation energy is relative to ω-Zr (lower in r²SCAN than its usual form), hcp Ru and fcc Au.", "Our list of phases has no other structure of this formula, so none was compared."], "structure": {"cell": {"a": 3.924, "c": 4.386}, "sites": [["Zr", "1a", 0, 0, 0], ["Ru", "1c", 0.5, 0.5, 0], ["Au", "2e", 0, 0.5, 0.5]], "relaxed_in": "r²SCAN", "before_relaxation": {"source": "a calculated one from the Alexandria database", "space_group": "P4/mmm", "cell": {"a": 3.96, "c": 4.428}, "sites": [["Zr", "1a", 0, 0, 0], ["Ru", "1c", 0.5, 0.5, 0], ["Au", "2e", 0, 0.5, 0.5]]}}, "values": {"formation_energy_eV_per_atom": -0.422, "energy_above_hull_meV_per_atom": 63, "cohesive_energy_eV_per_atom": 5.13, "band_gap_eV": 0.0, "states_at_fermi_level_per_eV_per_atom": 0.16, "unenhanced_sommerfeld_coefficient_mJ_per_K2_per_mol_of_atoms": 0.39, "density_g_per_cm3": 14.41, "volume_Å3_per_atom": 16.89, "magnetic_order": "none", "formation_energy_with_spin_orbit_eV_per_atom": -0.454, "band_gap_with_spin_orbit_eV": 0.0, "states_at_fermi_level_with_spin_orbit_per_eV_per_atom": 0.17, "dimensions_of_bonding": 3, "is_polar": false, "nearest_neighbours_Å": {"Au–Au": 2.77, "Zr–Ru": 2.77}, "neighbours": {"Zr": "4 Ru at 2.77 Å and 8 Au at 2.94 Å [cuboctahedron]", "Ru": "4 Zr at 2.77 Å and 8 Au at 2.94 Å [cuboctahedron]", "Au": "4 Au at 2.77 Å, 4 Zr at 2.94 Å and 4 Ru at 2.94 Å [cuboctahedron]"}, "shortest_distances_of_other_pairs_Å": {"Zr–Zr": 3.92, "Ru–Ru": 3.92}, "lowest_mixture_of_other_formulas": [{"formula": "ZrAu3", "space_group": "Pmmn", "share_of_atoms": 0.667, "formation_energy_eV_per_atom": -0.548, "structure_is_from": "the Materials Project"}, {"formula": "ZrRu", "space_group": "Pm-3m", "share_of_atoms": 0.167, "formation_energy_eV_per_atom": -0.72, "structure_is_from": "the Materials Project"}, {"formula": "Ru", "share_of_atoms": 0.167}], "energy_above_that_mixture_meV_per_atom": 63}, "notes_on_the_results": {"notes": ["No lower state came from starting with parallel spins.", "Its electrons could fill whole bands, but these overlap the next by at least 0.86 eV."]}, "run_times": {"relaxation_and_ground_state": ["The learned potential PET-MAD, first guess at the structure, which DFT may not use (4 atoms): 10 s on 4 vCPUs (Intel Xeon).", "Our DFT code, r²SCAN single point, 4 runs (4 atoms): from 6 s (490 k-points, light settings) to 9 s (490 k-points, spin-polarised, light settings) on 4 vCPUs (AMD EPYC), summing to 32 s.", "Our DFT code, r²SCAN relaxation (4 atoms, 588 k-points, 5 steps): 12 s on 4 vCPUs (AMD EPYC).", "Our DFT code, r²SCAN relaxation (4 atoms, 3,136 k-points, 5 steps): 13 s on 16 vCPUs (AMD EPYC).", "Our DFT code, r²SCAN single point with band energies (4 atoms, 588 k-points, bands at 273 k-points): 11 s on 4 vCPUs (AMD EPYC).", "Our DFT code, r²SCAN single point with density of states (4 atoms, 2,048 k-points): 17 s on 4 vCPUs (AMD EPYC).", "Our DFT code, r²SCAN+SOC single point with density of states (4 atoms, 2,048 k-points): 13 s on 16 vCPUs (AMD EPYC).", "Together these used 12 vCPU-minutes."]}}